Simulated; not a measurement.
{"formula": "Fe3Ga", "space_group": "Fm-3m", "property": "relaxed structure and ground state", "method": {"name": "LAK", "program": "VASP 6.6.1", "in_general": "The crystal is relaxed with density functional theory in VASP, a plane-wave PAW code, using LAK, a meta-GGA functional, with spin. DFT starts from a learned potential's guess (PET-MAD or PET-OMat) where that lies near the starting structure, and from the starting structure too where the guess goes far. A few collinear magnetic orders are tried wherever a moment survives, and the relaxation keeps the starting symmetry unless such an order lowers it. All this is at 0 K, for perfectly ordered crystals, without zero-point energy, spin–orbit coupling, a Hubbard U or long-range dispersion forces. VASP gives the energies, forces and stresses, and our own optimiser moves the atoms and the cell, with the stress corrected for the finite cutoff.", "caveats": ["Fe–Ga crystals of this composition are usually body-centred cubic, and only partly ordered. This is their fully ordered form, in Fm-3m, with the same cubic axes."]}, "values": {"volume_Å3_per_atom": 13.11, "density_g_per_cm3": 7.51, "formation_energy_eV_per_atom": 0.008, "band_gap_eV": 0.0, "magnetic_order": "ferromagnetic", "net_spin_moment_μB_per_formula_unit": 8.39, "largest_atomic_spin_moment_μB": 3.04}, "structure": {"cell": {"a": 5.942}, "sites": [["Fe", "4a", 0, 0, 0], ["Fe", "8c", 0.25, 0.25, 0.25], ["Ga", "4b", 0.5, 0.5, 0.5]], "relaxed_in": "LAK", "starting_structure": "a calculated one from the Materials Project", "before_relaxation": {"space_group": "Fm-3m", "cell": {"a": 5.783}, "sites": [["Fe", "4a", 0, 0, 0], ["Fe", "8c", 0.25, 0.25, 0.25], ["Ga", "4b", 0.5, 0.5, 0.5]]}}, "notes_on_the_results": {"notes": ["Relaxed Fe₃Ga: space group Fm-3m, 4 atoms in the primitive cell, 13.11 Å³ per atom, 7.51 g/cm³", "Neighbours: Fe1 has 8 Fe at 2.57 Å and 6 Ga at 2.97 Å. Fe2 has 4 Ga at 2.57 Å and 10 Fe (4 at 2.57 and 6 at 2.97 Å). Ga has 14 Fe (8 at 2.57 and 6 at 2.97 Å).", "Formation energy: 0.008 eV per atom, from ferromagnetic bcc Fe (space group Im-3m) and α-Ga (space group Cmce).", "Magnetism: ferromagnetic, with a net moment of 8.39 μB per formula unit (μ₀M = 1.865 T). The moments within atomic spheres, whose radii are about 0.4 of each atom's shortest bond and so grow with it, are Fe1 2.89, Fe2 3.04, Ga −0.05 μB.", "This is the lowest state found from nine collinear starts. On the structure relaxed from parallel spins, rougher runs with fewer k-points give the states these energies in meV per Fe, by the share of pairs that are opposed: parallel, 0; 1/4 of Fe1–Fe2 at 2.57 Å and 1/3 of Fe2–Fe2 at 2.97 Å, +124; 1/4 of Fe1–Fe2 at 2.57 Å and half of Fe2–Fe2 at 2.97 Å, +171; all of Fe1–Fe2 at 2.57 Å and none of Fe2–Fe2 at 2.97 Å, +541. With each relaxed and with the full k-points, the best other state of this shape lies 140 meV per Fe higher. One opposed order ends in a cell of another shape, which differs from this one by a strain of up to 12%, and lies 58 meV per Fe above this state. That isn't a coupling of the spins, and isn't counted as one. An order that turns over less often, as with two layers up and two down, or unevenly, as with one spin in four, lies closer to parallel spins, at +58 meV per Fe with the full k-points, but isn't counted as the best other state. The list leaves out further states, from +223 up.", "Band gap (LAK): none, so it is a metal. The density of states at the Fermi level, averaged over about 0.1 eV, is 0.87 per eV per atom. Its spin polarisation is 67%, in favour of the minority spin."]}, "run_times": {"this_calculation": ["VASP, LAK single point, 10 runs (light settings): from 48 s (4 atoms, 5×5×5 k-mesh, spin-polarised) to 12 min (8 atoms, 216 k-points, spin-polarised) on 4 vCPUs, summing to 43 min.", "VASP, LAK single point, 3 runs (spin-polarised): from 9.0 min (8 atoms, 500 k-points) to 23 min (16 atoms, 210 k-points) on 16 vCPUs (AMD EPYC), summing to 43 min.", "The learned potential PET-OMat, finite-difference Hessian to precondition DFT's relaxation, 9 runs: from 6 s to 16 s (both of those: 16 atoms) on 4 vCPUs (AMD EPYC), summing to 1.7 min.", "VASP, LAK relaxation (4 atoms, 432 k-points, spin-polarised, 5 steps): 12 min on 4 vCPUs (Intel Xeon).", "VASP, LAK relaxation, 7 runs (spin-polarised): from 5.3 min (4 atoms, 13×13×13 k-mesh, 3 steps) to 2.7 h (16 atoms, 96 k-points, 11 steps) on 16 vCPUs, summing to 6.8 h.", "VASP, LAK relaxation (16 atoms, 210 k-points, spin-polarised, 6 steps): 71 min on 32 vCPUs (AMD EPYC).", "VASP, LAK single point with band energies (4 atoms, 13×13×13 k-mesh, bands at 83 k-points, spin-polarised): 3.7 min on 16 vCPUs (AMD EPYC).", "Together these used 163 vCPU-hours."]}}